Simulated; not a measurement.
{"material": "amorphous Si₄₇B₃₄P₁₉ oxide", "nominal_atomic_percent": {"B": 11.62, "O": 65.81, "P": 6.5, "Si": 16.07}, "how_its_cells_were_made": "The learned potential PET-MAD-S 1.6 cooled 6 melts of about 100 atoms (starting temperature 4000 to 4500 K) at 110 to 120 K/ps, with its pressure corrected to DFT's, to 45% of their starting temperature, and then to 300 K in a few ps. VASP, in r²SCAN+rVV10 without spin, then relaxed each glass's atoms and volume at 0 K. Springs kept the hot anions from pairing. So fast a quench leaves more disorder than a real glass has, and the composition may really crystallise or unmix.", "cell": "Number 6 of 6. One cell's values scatter about the glass's.", "atoms_in_the_cell": {"B": 11, "O": 66, "P": 7, "Si": 16}, "structure": {"method": "A learned potential's quench, last relaxed in r²SCAN+rVV10 by our DFT code.", "cubic_cell_side_angstrom": 11.265, "positions_angstrom": {"B": [[10.68, 5.75, 5.98], [5.7, 3.21, 10.0], [2.46, 1.77, 8.25], [2.48, 5.0, 5.48], [6.4, 0.52, 1.97], [7.59, 10.61, 8.88], [6.81, 5.71, 5.63], [9.99, 1.97, 9.86], [1.32, 7.72, 0.76], [11.1, 5.34, 8.53], [3.94, 4.95, 10.58]], "O": [[4.39, 6.18, 11.12], [0.09, 7.13, 0.87], [2.78, 5.41, 6.86], [0.38, 5.97, 3.27], [1.77, 2.4, 0.84], [2.62, 4.09, 2.44], [9.12, 1.52, 10.81], [5.71, 3.37, 8.62], [3.72, 1.09, 7.57], [9.48, 5.65, 1.86], [2.57, 1.79, 9.68], [8.07, 5.96, 10.88], [9.0, 8.81, 6.54], [0.09, 2.96, 3.6], [1.31, 1.02, 7.82], [1.15, 4.22, 5.6], [6.5, 9.81, 9.24], [11.2, 10.03, 7.36], [4.53, 6.4, 2.53], [8.33, 3.62, 0.8], [4.28, 0.14, 5.24], [2.57, 10.29, 6.66], [9.1, 0.25, 6.64], [7.98, 4.61, 8.59], [3.44, 4.14, 4.93], [1.08, 0.67, 4.53], [10.26, 5.48, 9.59], [7.45, 1.26, 1.56], [3.58, 5.08, 9.13], [10.7, 2.3, 5.69], [2.3, 6.23, 4.73], [7.68, 2.61, 6.91], [0.49, 4.49, 1.18], [0.01, 6.87, 5.51], [7.34, 0.61, 8.5], [6.32, 4.76, 6.46], [1.38, 8.87, 0.06], [3.76, 10.59, 2.67], [8.44, 7.19, 8.57], [11.25, 2.41, 10.18], [3.58, 1.89, 3.45], [4.42, 8.39, 8.84], [2.5, 3.14, 7.74], [9.83, 0.8, 3.69], [5.9, 0.68, 3.24], [10.56, 5.55, 7.31], [6.91, 5.58, 1.9], [1.21, 8.35, 3.81], [4.85, 3.87, 10.8], [2.4, 7.1, 1.31], [6.46, 8.33, 7.25], [5.07, 10.29, 7.22], [1.92, 10.03, 9.1], [3.43, 10.56, 0.01], [0.97, 0.16, 11.07], [5.81, 10.92, 1.08], [5.21, 3.91, 3.02], [2.59, 4.59, 11.21], [1.14, 4.98, 8.75], [4.64, 8.54, 1.1], [9.65, 2.01, 8.54], [8.85, 10.06, 8.77], [10.13, 4.74, 5.14], [6.3, 5.93, 4.41], [6.61, 2.34, 10.55], [7.86, 6.52, 6.04]], "P": [[2.54, 4.61, 8.14], [1.04, 6.99, 4.28], [3.86, 11.13, 6.69], [11.18, 3.6, 4.99], [11.05, 1.31, 4.29], [1.91, 3.91, 1.09], [5.52, 9.11, 8.24]], "Si": [[4.02, 7.05, 1.14], [8.47, 1.41, 7.6], [7.97, 7.7, 7.12], [5.74, 5.45, 2.98], [6.9, 3.84, 7.65], [1.35, 10.68, 7.75], [8.17, 5.19, 1.03], [1.96, 10.2, 10.7], [1.32, 1.68, 10.69], [9.6, 10.11, 7.29], [8.67, 5.82, 9.4], [4.39, 10.12, 1.22], [3.73, 3.48, 3.51], [4.34, 0.49, 3.63], [7.84, 2.17, 0.3], [11.04, 5.85, 1.78]]}}, "density": {"method": "The volume that VASP's r²SCAN+rVV10 gave after the learned potential's quench.", "known_error": "It was 4% from the measured density (root mean square) in 45 oxide glasses and dense films.", "g_per_cm3": 2.14}, "thermal_conductivity": {"method": "Calculated by the harmonic theory of Allen and Feldman, in r²SCAN+rVV10 without spin, by our plane-wave PAW DFT code. That relaxed the cell's atoms again at its volume, to 0.003 eV/Å, and found its force constants by perturbation theory, at 500 eV and Γ. They were interpolated to 4×4×4 wavevectors, with the long-ranged forces of the Born charges. A mode's diffusivity sums its couplings to the others by the heat flux, and we gave that sum's delta function a Gaussian's standard deviation of 1.7 meV, which is four spacings of the lower half of the modes. The modes have Bose–Einstein statistics, and the structure is frozen at every temperature. Anharmonicity, the long free paths of sound waves, any electrons' heat and a film's interfaces are left out.", "known_error": "It usually reads low, and it failed its check on films. For about 55 bulk oxide glasses at room temperature, it gave a median 0.8 of the measured value, and 0.65 to 1.1 for eight in ten. About a quarter of those were measured as diffusivities, which we multiplied by our own heat capacities. For 19 oxide and nitride films the median was 0.8 too, but that range was 0.5 to 1.6, and it predicted the changes between one laboratory's films no better than assuming none. In–Zn and In–Ga–Zn oxides read 0.45 to 0.75, and no oxide of Hf or Zr could be checked. Other temperatures are nearly unchecked, and the cold values can be much lower still, as Si₃N₄'s was at 100 K.", "at_300_k_w_per_m_k": 0.732, "along_x_y_and_z_at_300_k_w_per_m_k": [0.777, 0.673, 0.746], "by_temperature_w_per_m_k": {"100 K": 0.377, "150 K": 0.51, "200 K": 0.606, "250 K": 0.677, "300 K": 0.732, "400 K": 0.812, "500 K": 0.865, "600 K": 0.901}}, "dielectric_response": {"method": "Perturbation theory in r²SCAN+rVV10 by our DFT code, on a shifted 2×2×2 mesh, with the ions' part from the harmonic modes at Γ. One soft mode can dominate that part in a cell.", "known_error": "These weren't themselves checked against measurements. In 356 oxide cells both constants were a median 2% above those of a method in VASP, whose static constant erred by about 25% against measured oxides. That one was 1.6 to 1.8 times too high for five of nine films with much La or Zr, and only 0.4 to 0.6 of the four highest measured constants, those of Nb₂O₅, SrTa₂O₆, LaLuO₃ and a bismuth borate.", "electronic_dielectric_constant": 2.13, "static_dielectric_constant": 3.91, "mean_born_charges_e": {"B": 2.33, "O": -1.53, "P": 3.3, "Si": 3.25}}, "run_times": ["r²SCAN+rVV10 relaxation, perturbation theory with a field and Allen–Feldman sums in our DFT code (100 atoms): 404 s on 16 vCPUs (AMD EPYC)."]}